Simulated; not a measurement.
{"formula": "NbI5", "space_group": "P-1", "property": "relaxed structure and ground state", "method": {"name": "vdW-DF3-opt2", "program": "VASP 6.6.1", "in_general": "The crystal is relaxed with density functional theory in VASP, a plane-wave PAW code, using vdW-DF3-opt2, a nonlocal van der Waals functional, with spin. DFT starts from a learned potential's guess (PET-MAD or PET-OMat) where that lies near the starting structure, and from the starting structure too where the guess goes far. A few collinear magnetic orders are tried wherever a moment survives, and the relaxation keeps the starting symmetry unless such an order lowers it. All this is at 0 K, for perfectly ordered crystals, without zero-point energy, spin–orbit coupling or a Hubbard U. VASP gives the energies, forces and stresses, and our own optimiser moves the atoms and the cell, with the stress corrected for the finite cutoff.", "caveats": ["Spin–orbit coupling, which is left out, may narrow this gap. In our tests on 207 iodides, pooled over methods from PBE and r²SCAN to hybrids and G₀W₀, it took 0.2 eV off the gap in the median, and up to 0.5."]}, "structure": {"cell": {"a": 6.958, "b": 7.537, "c": 10.247, "alpha": 108.93, "beta": 90.84, "gamma": 116.42}, "sites": [["Nb", "2i", 0.1075, 0.2236, 0.2238], ["I", "2i", 0.0761, 0.8117, 0.5543], ["I", "2i", 0.1298, 0.6089, 0.8505], ["I", "2i", 0.2512, 0.193, 0.9532], ["I", "2i", 0.3207, 0.0028, 0.2498], ["I", "2i", 0.4661, 0.5974, 0.3392]], "relaxed_in": "vdW-DF3-opt2", "starting_structure": "a measured one from the Crystallography Open Database", "before_relaxation": {"space_group": "P-1", "cell": {"a": 6.977, "b": 7.591, "c": 10.322, "alpha": 109.07, "beta": 90.93, "gamma": 116.17}, "sites": [["Nb", "2i", 0.1066, 0.2243, 0.2242], ["I", "2i", 0.0781, 0.8134, 0.5585], ["I", "2i", 0.1271, 0.6116, 0.8508], ["I", "2i", 0.2483, 0.1893, 0.9545], ["I", "2i", 0.3154, 0.0051, 0.2512], ["I", "2i", 0.4618, 0.5921, 0.3364]]}}, "values": {"volume_Å3_per_atom": 37.25, "density_g_per_cm3": 5.4, "formation_energy_eV_per_atom": -0.432, "band_gap_eV": 0.59, "least_direct_gap_eV": 0.7, "magnetic_order": "none"}, "measured": ["Measured at an unlisted temperature: a = 6.977 Å, b = 7.591 Å, c = 10.322 Å, α = 109.07°, β = 90.93° and γ = 116.17° (Zeitschrift für Naturforschung B 35, 12, 1980; COD 7221145). The relaxed volume is 1.8% smaller. In the measured cell, the relaxed fractional coordinates put every atom within 0.05 Å of its measured place."], "notes_on_the_results": {"notes": ["Relaxed NbI₅: space group P-1, 12 atoms in the primitive cell, 37.25 Å³ per atom, 5.40 g/cm³", "Neighbours: Nb has 6 I at 2.66 to 2.93 Å [NbI₆ octahedron, uneven bonds, angles 81 to 101°]. I1 has 1 Nb at 2.66 Å. I2 has 1 Nb at 2.71 Å. I3 has 2 Nb at 2.93 Å (99° apart). I4 has 1 Nb at 2.74 Å. I5 has 1 Nb at 2.66 Å.", "The strongest bonds, judged by their lengths, form separate Nb₂I₁₀ groups, and the shortest contact between those is I–I at 3.89 Å.", "Formation energy: −0.432 eV per atom, from bcc Nb (space group Im-3m) and solid I₂ (space group Cmce).", "Magnetism: no moments survive from a start with parallel spins.", "Band gap (vdW-DF3-opt2): 0.59 eV, indirect, from Γ to a point near k = (0.33, 0.14, −0.34). The least direct gap is 0.70 eV, at a point near k = (0.03, −0.02, 0.07). Spin–orbit coupling, which is left out, may narrow this gap. In our tests on 207 iodides, pooled over methods from PBE and r²SCAN to hybrids and G₀W₀, it took 0.2 eV off the gap in the median, and up to 0.5. Here k is in the reciprocal axes of the conventional cell."]}, "run_times": {"this_calculation": ["VASP, vdW-DF3-opt2 single point, 2 runs (12 atoms): 91 s (12 k-points, spin-polarised, light settings) and 4.3 min (64 k-points) on 16 vCPUs.", "The learned potential PET-OMat, finite-difference Hessian to precondition DFT's relaxation, 2 runs (12 atoms): 11 to 12 s each on 4 vCPUs (AMD EPYC).", "VASP, vdW-DF3-opt2 relaxation, 2 runs (12 atoms): 9.5 min (60 k-points, 3 steps) and 13 min (24 k-points, 7 steps) on 16 vCPUs (AMD EPYC).", "VASP, vdW-DF3-opt2 single point with band energies (12 atoms, 60 k-points, bands at 227 k-points): 7.8 min on 16 vCPUs (AMD EPYC).", "Together these used 9.8 vCPU-hours."]}}